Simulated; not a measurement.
{"formula": "Sr2CuGaO3S", "space_group": "P4/nmm", "property": "Raman spectrum", "method": {"name": "harmonic modes at Γ, from force constants, Born charges and Raman tensors by perturbation theory in r²SCAN, with Placzek's formula for a powder's areas at 532 nm and 300 K, off resonance", "program": "The DFT code, with our own scripts for the modes, their symmetries and their areas", "known_error": "In our tests on 40 insulators, half of 110 measured Raman lines were met within 1.4%, and nine in ten within 7%; the line of largest area was the one that is measured strongest in 8 of 10 crystals (whose spectra we took from memory), and no efficiency was set against a measured one."}, "notes": ["Strongest means of largest area. Widths aren't calculated, and a narrow line may stand taller.", "Only a few kinds of bond are examined in naming a mode's motion, so it may also stretch others.", "The remaining notes are on the crystal's structure and ground state.", "r²SCAN puts Cu's and Ag's filled d levels too high, so such a compound's gap is typically 0.8 to 1.5 eV too narrow, and can close."], "caution": "Some of these results are doubtful; see the notes after them.", "values": {"lines_allowed_by_symmetry": 16, "strongest_line_cm-1": 287, "strongest_line_percent_of_area": 34, "strongest_line_efficiency_1e-9_per_cm_per_sr": 350, "total_efficiency_1e-9_per_cm_per_sr": 1000, "lines": [{"frequency_cm-1": 60, "symmetry": "Eg", "area_percent_of_strongest": 5, "kinetic_energy_and_motion": "Sr 54%, Ga 23%"}, {"frequency_cm-1": 92, "symmetry": "Eg", "area_percent_of_strongest": 21, "kinetic_energy_and_motion": "Cu 74%"}, {"frequency_cm-1": 97, "symmetry": "B1g", "area_percent_of_strongest": 75, "kinetic_energy_and_motion": "Cu 100%"}, {"frequency_cm-1": 115, "symmetry": "A1g", "area_percent_of_strongest": 10, "kinetic_energy_and_motion": "Sr 54%, Ga 28%, O 17%"}, {"frequency_cm-1": 117, "symmetry": "Eg", "area_percent_of_strongest": 1, "kinetic_energy_and_motion": "Sr 91%"}, {"frequency_cm-1": 169, "symmetry": "Eg", "area_percent_of_strongest": 1, "kinetic_energy_and_motion": "Ga 40%, Sr 37%, O 22%"}, {"frequency_cm-1": 188, "symmetry": "A1g", "area_percent_of_strongest": 15, "kinetic_energy_and_motion": "Sr 64%, Ga 33%"}, {"frequency_cm-1": 206, "symmetry": "A1g", "area_percent_of_strongest": 8, "kinetic_energy_and_motion": "Sr 72%, Ga 20%"}, {"frequency_cm-1": 242, "symmetry": "Eg", "area_percent_of_strongest": "<1", "kinetic_energy_and_motion": "S 84%"}, {"frequency_cm-1": 252, "symmetry": "Eg", "area_percent_of_strongest": "<1", "kinetic_energy_and_motion": "O 81%, Ga 17%"}, {"frequency_cm-1": 260, "symmetry": "B1g", "area_percent_of_strongest": 6, "kinetic_energy_and_motion": "O 100%"}, {"frequency_cm-1": 287, "symmetry": "A1g", "area_percent_of_strongest": 100, "kinetic_energy_and_motion": "S 94%"}, {"frequency_cm-1": 313, "symmetry": "Eg", "area_percent_of_strongest": "<1", "kinetic_energy_and_motion": "O 85%"}, {"frequency_cm-1": 474, "symmetry": "A1g", "area_percent_of_strongest": 30, "kinetic_energy_and_motion": "O 88%"}, {"frequency_cm-1": 562, "symmetry": "Eg", "area_percent_of_strongest": "<1", "kinetic_energy_and_motion": "O 96%; stretches Ga–O"}, {"frequency_cm-1": 641, "symmetry": "A1g", "area_percent_of_strongest": 23, "kinetic_energy_and_motion": "O 88%; stretches Ga–O"}], "optical_modes_by_where_symmetry_allows_them": {"Raman": "6A1g + 2B1g + 8Eg", "infrared": "6A2u + 7Eu", "neither Raman nor infrared": "B2u"}, "mean_electronic_permittivity": 4.88}, "structure": {"origin_choice": 2, "cell": {"a": 3.858, "c": 15.749}, "sites": [["Sr", "2c", 0.25, 0.25, 0.1843], ["Sr", "2c", 0.25, 0.25, 0.4133], ["Cu", "2a", 0.75, 0.25, 0], ["Ga", "2c", 0.25, 0.25, 0.6884], ["O", "2c", 0.25, 0.25, 0.5693], ["O", "4f", 0.75, 0.25, 0.2884], ["S", "2c", 0.25, 0.25, 0.9099]], "relaxed_in": "r²SCAN", "starting_structure": "a calculated one from the Materials Project"}, "ground_state": {"method": "r²SCAN", "program": "dft", "energy_above_hull_meV_per_atom": 15, "magnetic_order": "none"}, "notes_on_the_results": {"notes": ["The line at 97 cm⁻¹ is 75% as strong as the strongest, so the calculation's error could make them change places.", "In the vibration at 287 cm⁻¹, with the largest move of an atom taken as 0.1 Å, the first-order changes of length include +0.06 Å for Cu–S (2.39 Å long) and −0.05 Å for Sr–S (3.11 Å long).", "For the three strongest lines, the sites with at least 15% of the kinetic energy are: S (94%) in the A1g line at 287 cm⁻¹; Cu (100%) in the B1g line at 97 cm⁻¹; O2 (84%) in the A1g line at 474 cm⁻¹. An element's sites are numbered in the structure's order.", "With a least direct gap of only 1.19 eV in r²SCAN, the Raman strengths are rough, and in our test a gap of 1.2 eV gave ZnO the wrong strongest line. They grow fast as a gap narrows, so any error in the gap shows in them, and a laser of 2.33 eV that is near the real gap, or above it, gives other strengths, by resonance.", "A separate calculation of its harmonic spectrum, by frozen waves, found no imaginary mode at its own wavevectors."]}, "run_times": {"this_property": ["r²SCAN DFPT Γ-point phonons, permittivity and Born charges with their ground state (16 atoms, 98 k-points, further k-points of its own for the field's response): 64 s on 16 vCPUs (AMD EPYC).", "r²SCAN DFPT Raman tensors and χ⁽²⁾ with their ground state (16 atoms, 72 k-points, 363-point k-mesh for the density and further k-points of its own for the field's response): 3.9 min on 16 vCPUs (AMD EPYC).", "Together these used 79 vCPU-minutes."]}}